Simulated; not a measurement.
{"formula": "Sc12Cu5In", "space_group": "Immm", "property": "electric field gradients and quadrupole couplings", "method": {"name": "r²SCAN", "program": "dft", "known_error": "In our tests on 74 crystals, 83 quadrupole couplings of various elements lay typically 10% from the measured ones, and within 25% four times in five, though small ones can be far off."}, "notes": ["The gradients are for atoms at rest. Vzz is the tensor's principal value of largest size. A coupling is the size of eQVzz/h, for the isotope's tabulated quadrupole moment Q (Stone, IAEA, INDC(NDS)-0833, 2021). A site's number counts its element's sites in the structure's order.", "Spin–orbit coupling is left out, which can move the gradients at and beside In. In our tests it moved some heavy elements' by next to nothing, and Bi's in Bi₂Se₃ by over half."], "caution": "Some of these results are doubtful; see the notes after them.", "structure": {"cell": {"a": 8.877, "b": 8.93, "c": 9.34}, "sites": [["Sc", "8l", 0, 0.2917, 0.3201], ["Sc", "8m", 0.1991, 0, 0.2253], ["Sc", "8n", 0.1825, 0.2825, 0], ["Cu", "2a", 0, 0, 0], ["Cu", "4e", 0.3623, 0, 0], ["Cu", "4j", 0.5, 0, 0.3716], ["In", "2c", 0.5, 0.5, 0]], "relaxed_in": "r²SCAN", "starting_structure": "a calculated one from the Alexandria database"}, "values": {"sites": {"Sc1": {"Vzz_1e21_V_per_m2": -0.73, "asymmetry": 0.71, "isotope": "45Sc", "quadrupole_coupling_size_MHz": 3.86, "highest_NQR_line_MHz": 0.783}, "Sc2": {"Vzz_1e21_V_per_m2": 1.89, "asymmetry": 0.91, "isotope": "45Sc", "quadrupole_coupling_size_MHz": 10.1, "highest_NQR_line_MHz": 1.97}, "Sc3": {"Vzz_1e21_V_per_m2": -3.12, "asymmetry": 0.37, "isotope": "45Sc", "quadrupole_coupling_size_MHz": 16.6, "highest_NQR_line_MHz": 3.51}, "Cu1": {"Vzz_1e21_V_per_m2": -2.41, "asymmetry": 0.23, "Vzz_axis": "along b", "isotope": "63Cu", "quadrupole_coupling_size_MHz": 12.8, "highest_NQR_line_MHz": 6.47}, "Cu2": {"Vzz_1e21_V_per_m2": 8.69, "asymmetry": 0.73, "Vzz_axis": "along c", "isotope": "63Cu", "quadrupole_coupling_size_MHz": 46.2, "highest_NQR_line_MHz": 25.1}, "Cu3": {"Vzz_1e21_V_per_m2": -4.55, "asymmetry": 0.17, "Vzz_axis": "along a", "isotope": "63Cu", "quadrupole_coupling_size_MHz": 24.2, "highest_NQR_line_MHz": 12.2}, "In": {"Vzz_1e21_V_per_m2": 5.15, "asymmetry": 0.53, "isotope": "115In", "quadrupole_coupling_size_MHz": 96.1, "highest_NQR_line_MHz": 15.6}}}, "ground_state": {"method": "r²SCAN", "program": "dft", "energy_above_hull_meV_per_atom": 27, "magnetic_order": "none"}, "notes_on_the_results": {"notes": ["By Löwdin's projections, Cu1's d orbitals hold 9.69 electrons, and dxy + dx²−y² − (dxz + dyz)/2 − dz² is 0.00, with z along the axis of Vzz; Cu2's d orbitals hold 9.65 electrons, and dxy + dx²−y² − (dxz + dyz)/2 − dz² is +0.02, with z along the axis of Vzz; Cu3's d orbitals hold 9.66 electrons, and dxy + dx²−y² − (dxz + dyz)/2 − dz² is −0.02, with z along the axis of Vzz. These counts move charge from anions to cations, so they compare only between sites with like neighbours, and to about 0.03 electron. A positive imbalance makes Vzz more positive, but uneven p orbitals, which aren't counted, often outweigh it.", "At Sc1, Sc2, Sc3 and In, a coarser mesh of k-points may change the gradient by up to a quarter, or by 0.04 × 10²¹ V/m² where it is small.", "Where the asymmetry is near 1, Vzz's sign and axis say little."]}, "run_times": {"this_property": ["r²SCAN single point with electric field gradients, 2 runs (18 atoms): 20 s (256 k-points) and 31 s (500 k-points) on 16 vCPUs (AMD EPYC).", "r²SCAN single point (18 atoms, 256 k-points): 29 s on 16 vCPUs (AMD EPYC).", "Together these used 21 vCPU-minutes."]}}